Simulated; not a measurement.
{"formula": "GdCuGa3", "space_group": "I4mm", "property": "magnetic moments under pressure", "method": {"name": "r²SCAN, from cells of slightly less and more volume with the shape and atoms relaxed, at 0 K", "program": "dft", "known_error": "In our tests of r²SCAN on three strongly magnetic metals, the net moment's fall with pressure was within 12% of the measured one in two of them, but three times too small in YFe₂, and in 29 crystals whose d ln m/d ln V was 1 or more, another meta-GGA found no magnetic order in half, and typically differed by a factor of two in the rest."}, "notes": ["The remaining notes are on the crystal's structure and ground state.", "r²SCAN can choose the wrong magnetic order in a metal."], "caution": "The crystal's structure or ground state is in some doubt; see the notes after the results.", "structure": {"cell": {"a": 4.109, "c": 10.532}, "sites": [["Gd", "2a", 0, 0, 0], ["Cu", "2a", 0, 0, 0.3712], ["Ga", "2a", 0, 0, 0.5936], ["Ga", "4b", 0, 0.5, 0.2491]], "relaxed_in": "r²SCAN", "starting_structure": "a calculated one from the Open Quantum Materials Database"}, "values": {"log_moment_slope_with_log_volume": 0.04, "hydrostatic_bulk_modulus_GPa": 93.1}, "ground_state": {"method": "r²SCAN", "program": "dft", "energy_above_hull_meV_per_atom": 0, "magnetic_order": "antiferromagnetic", "kind_of_order_is_decided_in_this_method": false}, "notes_on_the_results": {"notes": ["With 2% less and more volume (steps of 0.02 in ln V), and the shape and atoms relaxed, in the same magnetic order, the pressure changes by +1.95 and −1.78 GPa, which is a bulk modulus of 93.1 GPa. Each 1% of volume changes a by 0.37% and c by 0.26%.", "The integral of the spin density's size, which is 1.48 μB per atom, changes by −0.07% when squeezed and by +0.08% when stretched, so d ln m/d ln V is 0.04.", "The remaining notes are on the crystal's structure and ground state.", "Learned potentials relaxed some other structures of this formula and put them higher, and DFT didn't calculate them, so one may still be lower.", "The magnetic order is undecided, since the lowest states are too close to rank with confidence."]}, "run_times": {"this_property": ["r²SCAN relaxation in a fixed cell, 5 runs (10 atoms, 486 k-points, spin-polarised): from 35 s (2 steps) to 69 s (3 steps) on 16 vCPUs (AMD EPYC), summing to 4.2 min."]}}